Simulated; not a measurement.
{"formula": "Pd4Cu5As", "space_group": "C2/m", "property": "plasma frequency and Fermi velocity", "method": {"name": "r²SCAN", "program": "The DFT code and BoltzTraP2 26.3.1", "known_error": "In our tests on 28 metals, its plasma frequencies missed the measured ones by 13% in the median and were mostly too high, most of all in the magnets Fe and FeSn, at 1.7 and 2.6 times the measured."}, "notes": ["BoltzTraP2 interpolated the bands from 1313 irreducible k-points. The sums over the Fermi surface are at 300 K, without spin–orbit coupling. The plasma frequency is Drude's, unscreened. All electrons are taken to have one mean free path λ, which isn't calculated. Correlations that make electrons heavier are left out."], "values": {"plasma_frequency_eV": 4.61, "rms_fermi_velocity_1e5_m_per_s": 5.66, "resistivity_times_mean_free_path_1e-16_ohm_m2": 13.7, "lowest_plasma_frequency_eV": 3.42, "highest_plasma_frequency_eV": 5.68, "resistivity_times_mean_free_path_along_best_axis_1e-16_ohm_m2": 9.12, "resistivity_times_mean_free_path_along_worst_axis_1e-16_ohm_m2": 24.1}, "structure": {"cell": {"a": 11.921, "b": 4.336, "c": 5.268, "beta": 101.73}, "sites": [["Pd", "4i", 0.1926, 0, 0.7889], ["Pd", "4i", 0.3996, 0, 0.5886], ["Cu", "2a", 0, 0, 0], ["Cu", "4i", 0.1983, 0, 0.2803], ["Cu", "4i", 0.3984, 0, 0.0714], ["As", "2c", 0, 0, 0.5]], "relaxed_in": "r²SCAN", "starting_structure": "a calculated one from the Alexandria database"}, "ground_state": {"method": "r²SCAN", "program": "dft", "energy_above_hull_meV_per_atom": 51, "magnetic_order": "none"}, "notes_on_the_results": {"notes": ["The plasma frequency is 5.68 eV along b, 4.46 at 16° from [101] and 3.42 at 27° from [10−1], with a root mean square of 4.61. On their own k-mesh, these sums have 0.34 states per eV and atom at the Fermi level.", "The resistivity times λ is 9.12 × 10⁻¹⁶ Ω m² along b, 14.9 at 26° from [101] and 24.1 at 17° from [10−1], with a harmonic mean of 13.7."]}, "run_times": {"this_property": ["r²SCAN single point with band energies, 6 runs (10 atoms, 360 k-points): from 14 s (bands at 165 k-points) to 26 s (bands at 468 k-points) on 16 vCPUs, summing to 2.1 min.", "BoltzTraP2, band interpolation and Boltzmann transport, 3 runs (10 atoms, 6 bands): from 5 s (165 irreducible k-points) to 11 s (1,313 irreducible k-points) on 4 vCPUs (AMD EPYC), summing to 21 s.", "Together these used 35 vCPU-minutes."]}}